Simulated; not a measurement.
{"formula": "Sr2OsO5", "space_group": "Pnma", "property": "orbital make-up of the electronic states", "method": {"name": "r²SCAN, with Löwdin's projections of the states", "program": "our DFT code", "known_error": "In our tests on 61 crystals, our DFT code and VASP agreed within 0.05 eV on a centre and 1 point on a share nine times in ten, but another choice of orbitals often changes a share by 10 to 60% of itself, and typically moves a centre by 0.1 eV, or by 0.3 for an early metal's d and 0.7 for a metal's p."}, "notes": ["Our DFT code projects the states on free atoms' orbitals, made orthogonal by Löwdin's method, and our own script averages over energy, so counts and shares are approximate.", "A shell's centre is the mean energy of the middle 80% of its filled states, over all its element's atoms, and its marks are the means around their 10% and 90% points. Its count includes its share of the bonds, so a formally empty shell has one too.", "What a shell has below the lowest energy that is counted, as in the 2s bands of N, O and F, is left out, so its count can be short.", "Energies are from the valence-band top, and states are counted down to −12 eV. A shell may have gaps between its marks, so its centre is a mean and needn't be a level. Weight in a distant band can pull a mark far out, and the centre too.", "The shares of the highest filled and the lowest empty state are means over any states that are degenerate with them. Those within 0.3 eV can differ, since a flatter band nearby can outweigh that state.", "The rest of the states lies in shells that aren't named, such as most elements' outer s, or in no orbital, as between the atoms. Most metals' empty p shells aren't projected on, so their neighbours' counts and shares take in part of that weight.", "The empty d shell of Sr is projected on for the shares, and not for the counts.", "The d shell of Sr is wide enough to take in part of the neighbours' states, so its weight in the filled states can be too high.", "These states are calculated without spin–orbit coupling, which would split Os 5d, and could mix or swap the make-up of the band edges.", "The remaining notes are on the crystal's structure and ground state.", "The ground state's band edges weren't searched for again with spin–orbit coupling, so its gap with that may be too wide. The ground state's two gaps alone don't show whether spin–orbit coupling has inverted the bands.", "The magnetic orders were compared without spin–orbit coupling, which is strong on Os, and can change which is lowest.", "r²SCAN can choose the wrong magnetic order, or give one to a crystal that really has none."], "caution": "The crystal's structure or ground state is in some doubt; see the notes after the results.", "structure": {"cell": {"a": 7.198, "b": 5.419, "c": 11.087}, "sites": [["Sr", "4c", 0.0121, 0.25, 0.219], ["Sr", "4c", 0.3396, 0.25, 0.9169], ["Os", "4c", 0.3253, 0.25, 0.561], ["O", "4a", 0, 0, 0], ["O", "4c", 0.2151, 0.25, 0.3969], ["O", "4c", 0.4618, 0.25, 0.7064], ["O", "8d", 0.1678, 0.0019, 0.611]], "relaxed_in": "r²SCAN", "starting_structure": "a calculated one from the Materials Cloud three-dimensional crystals database, as copied in the data set Massive Atomic Diversity"}, "values": {"filled_shells": {"Os 5d": {"electrons_per_atom": 5.1, "centre_eV": -5.45, "lower_mark_eV": -7.6, "upper_mark_eV": -0.2}, "O 2p": {"electrons_per_atom": 5.0, "centre_eV": -3.64, "lower_mark_eV": -6.6, "upper_mark_eV": -1.7}}, "shares_within_0.3_eV_of_the_valence_band_top_percent": {"O 2p": 48, "Os 5d": 45, "Sr 4d": 4, "the rest": 3}, "shares_within_0.3_eV_of_the_conduction_band_bottom_percent": {"Os 5d": 49, "O 2p": 44, "Sr 4d": 4, "the rest": 3}, "shares_of_the_highest_filled_state_percent": {"O 2p": 50, "Os 5d": 44, "Sr 4d": 4, "the rest": 2}, "shares_of_the_lowest_empty_state_percent": {"Os 5d": 50, "O 2p": 40, "Sr 4d": 7, "the rest": 3}}, "ground_state": {"method": "r²SCAN", "program": "our DFT code", "energy_above_hull_meV_per_atom": 18, "magnetic_order": "antiferromagnetic"}, "notes_on_the_results": {"notes": ["The remaining notes are on the crystal's structure and ground state.", "The crystal lies 18 meV per atom above another structure of this formula, one from our own calculations in space group C2/m.", "In its magnetic order, a distortion strains the crystal by up to 0.2% and shifts atoms by up to 0.06 Å, which is averaged out in the structure that is given.", "Without a U, the gap in r²SCAN of a compound with moments on an open d shell can be several times too narrow."]}, "run_times": {"this_property": ["Our DFT code, r²SCAN single point with density of states, 2 runs (64 atoms, 48 k-points, 245-point k-mesh for the density of states, spin-polarised): 15 to 16 min each on 16 vCPUs (AMD EPYC).", "Of these, the runs added for the analysis of the shells (methods run: r²SCAN) used 4.2 vCPU-hours.", "Of these, the runs added for the analysis of the band edges (methods run: r²SCAN) used 4.1 vCPU-hours.", "A calculation may also rest on runs that weren't added for it."]}}